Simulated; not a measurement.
{"material": "amorphous SiO₂/largely crystalline HfO₂ with an oxide layer of 75% Mo and 25% Pb", "family": "dipole layers between amorphous silica and largely crystalline hafnia", "design": {"dopant": "Mo", "codopant": "Pb", "share": 25}, "added_cations_1e14_per_cm2": {"Mo": 5.44, "Pb": 1.81}, "method": "Learned potentials made this structure. NEP89 quenched the two films, and PET-MAD relaxed them, and then, with every mass set to 25 u, melted the middle of the stack at 5000 K, held it at 3200 K for 4.5 ps, cooled it to 1400 K in 9 ps and then to 100 K, and relaxed it. r²SCAN at 500 eV (PAW, Γ point, dipole correction) then relaxed it for up to 12 steps, towards 0.12 eV/Å. Atoms tagged 0 stayed where the potentials put them, and those tagged 2 moved as one body. The undoped stacks' and crystalline oxides' values were calculated beforehand in the DFT code, with the same PAW files. A threshold shift is the vacuum step of a blank, which is the same stack with a layer of HfO₂, less this stack's.", "check_against_measurements": "This method missed its check: for six elements, differences between mean shifts were 0.32 V off, where 0.25 was allowed and predicting no change gives 0.44. That supports a large change's direction, and not its size. The other quantities are unchecked. No measured shift was compared for Mo. No measured shift was compared for Pb.", "limits": "There is no silicon channel, gate metal or fixed charge, and the layer was put at the interface by hand. The potentials have no explicit long-range electrostatics. PET-MAD's energies favour large dipoles more than r²SCAN's do, so it probably exaggerates differences between layers. The slab's free faces can set its gap. The melt's height is fixed by an assumed volume for each oxide, which the added thickness mostly repeats.", "note": "This is one small glass. Its step scatters from glass to glass by 0.6 to 1.2 V, depending on the layer, so only the mean of many is a prediction. A state's shares are as the DFT code divides it among the atoms, and another division would give other shares.", "zero_of_the_shifts": "The blank only adds HfO₂ to HfO₂, which should shift nothing, yet its vacuum step lies 0.26 ± 0.05 V from that of the stack with no layer, for an unknown cause. So the zero of these shifts is unsure by about that much, and those from the blank were mostly more negative than the measured ones.", "threshold_shift_of_all_cells_V": {"mean": -0.467, "standard_error": 0.072, "cells": 124, "mean_from_the_stack_with_no_layer": -0.209}, "r2SCAN": {"vacuum_step_hafnia_less_silica_eV": -0.987, "slab_gap_eV": 2.58, "highest_filled_state_shares": {"O": 0.95, "Si": 0.0, "Hf": 0.05, "Mo": 0.0, "Pb": 0.0}, "lowest_empty_state_shares": {"O": 0.36, "Si": 0.01, "Hf": 0.03, "Mo": 0.59, "Pb": 0.0}, "threshold_shift_V": -0.441, "largest_force_left_eV_per_angstrom": 0.167, "dopants": {"Mo": {"effective_coordination_number": 3.87, "oxygen_bond_angstrom": 1.784, "share_of_its_oxygens_on_Si": 0.21, "share_of_its_oxygens_on_Hf": 0.33}, "Pb": {"effective_coordination_number": 3.39, "oxygen_bond_angstrom": 2.362, "share_of_its_oxygens_on_Si": 0.12, "share_of_its_oxygens_on_Hf": 0.5}}, "Si_O_Si_bridges": 45, "oxygens_on_one_Si": 6, "O_O_bonds": 0}, "structure_from_the_learned_potentials": {"cell_angstrom": [10.5, 10.5, 31.0], "elements": "O Si Si Si O O O Si O O O Si Si O Si O Si Si Si O Si O O Si O O O Si Si O O O O O Si O O Si O O Si O O O O Si O O Si O O O O Si O Si O O O Si Si O O Si O O O O O O O O O O O O O O O Hf O O O Hf O O O Hf O O Hf O Hf O O O O Hf O O O Hf O O Hf O O Hf Hf Hf O O O Hf O Hf O O O O O Hf Hf Hf Hf O O O Hf Hf O O Hf O O O Hf Hf Hf O Hf O O O O O O O O O O Mo O O O Mo O O Pb Mo O Mo O O Mo O O Pb O O O Mo", "tags": "0011110000011011100100011010011000111010011111001101010011111000110111101221211111121212122121112112222112212112212122121212211112221222112122211111111111111111111111111111", "positions_angstrom": [[3.377, 3.662, 6.138], [4.443, 4.417, 7.122], [7.162, 6.538, 9.3], [2.901, 9.732, 12.217], [7.469, 6.952, 12.46], [0.821, 5.816, 11.725], [4.053, 10.207, 8.586], [3.452, 9.07, 7.583], [10.32, 10.194, 5.951], [0.429, 7.787, 7.234], [9.6, 4.135, 7.449], [3.916, 7.544, 13.984], [4.82, 0.258, 9.894], [0.727, 4.237, 5.494], [4.216, 4.074, 15.788], [4.014, 10.03, 11.091], [0.707, 7.47, 11.49], [1.226, 7.245, 8.583], [0.24, 4.218, 8.568], [5.753, 4.059, 16.32], [5.361, 7.169, 7.066], [0.87, 9.965, 8.406], [9.397, 2.346, 5.46], [8.318, 8.036, 11.607], [0.617, 1.206, 10.355], [4.699, 8.564, 6.679], [7.865, 1.608, 11.502], [9.644, 3.925, 5.862], [10.428, 0.563, 9.081], [1.876, 8.484, 11.948], [9.014, 10.482, 9.659], [4.219, 6.012, 6.999], [7.773, 5.666, 8.093], [6.551, 6.678, 6.074], [1.508, 1.934, 11.464], [4.428, 4.196, 11.379], [10.195, 3.938, 10.042], [0.819, 9.331, 6.906], [4.182, 3.994, 14.152], [2.749, 7.837, 8.421], [1.814, 3.294, 6.34], [8.165, 7.587, 10.029], [2.14, 0.72, 12.381], [10.365, 9.466, 19.699], [6.391, 4.642, 12.962], [4.748, 4.803, 12.843], [6.019, 4.172, 6.729], [0.948, 5.666, 8.679], [7.778, 0.226, 10.7], [6.399, 10.446, 9.87], [9.992, 1.498, 7.828], [9.824, 7.91, 12.157], [1.41, 1.772, 5.93], [3.983, 3.269, 10.116], [2.364, 9.515, 6.455], [7.235, 5.285, 6.584], [4.212, 6.341, 12.889], [4.773, 1.873, 10.016], [0.567, 7.785, 9.929], [10.434, 4.444, 11.568], [7.431, 5.41, 11.99], [4.112, 3.984, 8.646], [5.928, 7.349, 8.594], [10.37, 1.303, 6.246], [6.857, 5.422, 10.464], [0.568, 3.068, 12.279], [1.483, 3.366, 7.938], [7.807, 9.528, 11.826], [3.768, 9.06, 13.415], [8.915, 4.702, 12.152], [2.487, 2.87, 10.592], [8.346, 4.826, 5.467], [10.216, 6.915, 19.725], [3.36, 5.367, 23.722], [10.359, 0.116, 23.719], [8.627, 1.488, 21.884], [6.858, 7.894, 23.532], [8.701, 6.73, 21.886], [0.189, 7.299, 16.088], [3.44, 8.068, 21.409], [5.111, 6.836, 21.923], [1.606, 1.497, 21.849], [6.93, 9.392, 16.962], [10.36, 3.893, 25.108], [1.604, 9.246, 21.614], [8.608, 2.599, 25.479], [3.297, 1.66, 19.897], [1.609, 1.23, 24.002], [3.23, 6.708, 19.941], [5.108, 7.852, 25.487], [3.36, 3.891, 25.104], [6.918, 1.552, 19.956], [5.111, 1.228, 24.002], [3.407, 9.575, 19.865], [1.457, 6.701, 21.799], [8.439, 4.016, 21.519], [3.358, 2.64, 23.518], [0.209, 8.07, 18.018], [5.158, 3.984, 21.014], [1.613, 5.039, 25.538], [3.359, 0.113, 23.716], [8.609, 6.485, 24.019], [1.608, 2.599, 25.472], [3.445, 10.017, 15.964], [5.224, 0.216, 20.161], [8.61, 10.296, 25.536], [10.36, 5.369, 23.726], [10.366, 8.149, 21.452], [10.358, 9.148, 25.114], [1.614, 0.228, 20.215], [4.749, 8.072, 17.47], [5.109, 2.598, 25.474], [10.352, 2.644, 23.521], [8.629, 5.519, 20.192], [5.11, 5.038, 25.537], [1.553, 5.512, 20.033], [10.35, 7.896, 23.533], [8.606, 7.853, 25.494], [10.334, 4.359, 19.91], [6.858, 2.642, 23.519], [6.996, 6.714, 19.95], [8.609, 1.232, 24.004], [6.772, 2.857, 21.438], [5.111, 6.48, 24.015], [6.861, 3.891, 25.107], [8.659, 9.289, 21.666], [5.127, 9.291, 21.624], [1.702, 4.047, 21.545], [8.599, 0.239, 20.266], [3.359, 9.147, 25.111], [6.861, 5.367, 23.724], [1.61, 10.294, 25.533], [10.369, 2.907, 21.378], [5.108, 10.294, 25.534], [1.606, 7.852, 25.486], [8.611, 5.04, 25.54], [6.813, 8.077, 21.415], [3.419, 2.989, 21.388], [6.859, 9.146, 25.113], [8.661, 4.197, 16.052], [1.609, 6.482, 24.016], [6.86, 0.114, 23.719], [3.357, 7.892, 23.53], [7.946, 8.065, 14.992], [1.326, 6.071, 17.921], [7.099, 6.564, 17.177], [6.915, 9.552, 19.888], [4.824, 0.299, 18.132], [10.373, 9.609, 14.358], [3.55, 2.745, 16.538], [1.989, 8.704, 17.903], [9.017, 9.546, 15.357], [3.425, 5.331, 16.397], [7.597, 4.294, 18.841], [1.997, 0.768, 18.087], [3.669, 9.526, 17.552], [9.597, 9.514, 17.098], [5.075, 1.52, 21.86], [8.468, 2.29, 13.471], [2.485, 2.52, 18.039], [10.348, 1.472, 19.97], [7.436, 3.674, 17.109], [0.954, 4.784, 15.249], [7.598, 1.998, 17.199], [6.492, 7.897, 16.27], [2.87, 3.975, 19.256], [2.539, 7.153, 14.764], [5.082, 5.68, 19.075], [5.22, 7.502, 14.93], [8.107, 0.474, 14.889], [0.998, 3.132, 17.603], [1.592, 6.115, 16.038]]}, "structure_after_r2SCAN": {"cell_angstrom": [10.5, 10.5, 31.0], "elements": "O Si Si Si O O O Si O O O Si Si O Si O Si Si Si O Si O O Si O O O Si Si O O O O O Si O O Si O O Si O O O O Si O O Si O O O O Si O Si O O O Si Si O O Si O O O O O O O O O O O O O O O Hf O O O Hf O O O Hf O O Hf O Hf O O O O Hf O O O Hf O O Hf O O Hf Hf Hf O O O Hf O Hf O O O O O Hf Hf Hf Hf O O O Hf Hf O O Hf O O O Hf Hf Hf O Hf O O O O O O O O O O Mo O O O Mo O O Pb Mo O Mo O O Mo O O Pb O O O Mo", "tags": "0011110000011011100100011010011000111010011111001101010011111000110111101221211111121212122121112112222112212112212122121212211112221222112122211111111111111111111111111111", "positions_angstrom": [[3.377, 3.662, 6.138], [4.443, 4.417, 7.122], [7.172, 6.549, 9.294], [2.918, 9.74, 12.203], [7.528, 6.946, 12.452], [0.819, 5.824, 11.728], [4.053, 10.207, 8.586], [3.452, 9.07, 7.583], [10.32, 10.194, 5.951], [0.429, 7.787, 7.234], [9.6, 4.135, 7.449], [4.119, 7.638, 13.946], [4.83, 0.273, 9.88], [0.727, 4.237, 5.494], [4.458, 4.21, 15.751], [4.012, 10.06, 11.067], [0.734, 7.478, 11.488], [1.226, 7.245, 8.583], [0.24, 4.218, 8.568], [6.027, 4.428, 16.097], [5.361, 7.169, 7.066], [0.87, 9.965, 8.406], [9.397, 2.346, 5.46], [8.343, 8.049, 11.594], [0.624, 1.215, 10.346], [4.699, 8.564, 6.679], [7.84, 1.615, 11.475], [9.644, 3.925, 5.862], [10.428, 0.563, 9.081], [1.947, 8.451, 11.922], [9.021, 10.479, 9.662], [4.219, 6.012, 6.999], [7.773, 5.666, 8.093], [6.551, 6.678, 6.074], [1.512, 1.932, 11.464], [4.425, 4.232, 11.361], [10.206, 3.938, 10.045], [0.819, 9.331, 6.906], [4.242, 4.075, 14.134], [2.749, 7.837, 8.421], [1.814, 3.294, 6.34], [8.187, 7.591, 10.018], [2.138, 0.71, 12.372], [10.678, 9.607, 19.606], [6.426, 4.639, 12.92], [4.795, 4.852, 12.807], [6.019, 4.172, 6.729], [0.948, 5.666, 8.679], [7.776, 0.227, 10.687], [6.401, 10.435, 9.853], [9.992, 1.498, 7.828], [9.858, 7.976, 12.141], [1.41, 1.772, 5.93], [3.994, 3.274, 10.115], [2.364, 9.515, 6.455], [7.235, 5.285, 6.584], [4.346, 6.418, 12.855], [4.803, 1.888, 10.009], [0.57, 7.785, 9.927], [10.456, 4.432, 11.575], [7.475, 5.412, 11.972], [4.112, 3.984, 8.646], [5.928, 7.349, 8.594], [10.37, 1.303, 6.246], [6.878, 5.436, 10.458], [0.597, 3.073, 12.28], [1.483, 3.366, 7.938], [7.799, 9.529, 11.812], [3.857, 9.126, 13.372], [8.933, 4.671, 12.152], [2.507, 2.852, 10.592], [8.346, 4.826, 5.467], [10.517, 7.059, 19.673], [3.654, 5.541, 23.652], [10.653, 0.29, 23.649], [8.921, 1.655, 21.809], [7.152, 8.068, 23.461], [8.995, 6.892, 21.805], [0.371, 7.34, 16.07], [3.737, 8.211, 21.332], [5.406, 7.003, 21.851], [1.909, 1.663, 21.767], [7.172, 9.66, 16.632], [10.654, 4.067, 25.037], [1.899, 9.409, 21.545], [8.902, 2.773, 25.409], [3.629, 1.776, 19.838], [1.903, 1.404, 23.931], [3.547, 6.834, 19.869], [5.402, 8.026, 25.417], [3.654, 4.066, 25.034], [7.225, 1.704, 19.862], [5.405, 1.403, 23.931], [3.699, 9.688, 19.768], [1.762, 6.866, 21.727], [8.698, 4.171, 21.384], [3.652, 2.814, 23.448], [0.527, 8.195, 17.969], [5.465, 4.126, 20.923], [1.907, 5.213, 25.468], [3.653, 0.288, 23.646], [8.903, 6.659, 23.948], [1.902, 2.773, 25.402], [3.776, 10.156, 15.896], [5.526, 0.363, 20.083], [8.904, 10.47, 25.465], [10.654, 5.543, 23.656], [10.66, 8.302, 21.387], [10.652, 9.323, 25.044], [1.916, 0.373, 20.146], [5.091, 8.206, 17.352], [5.403, 2.772, 25.403], [10.646, 2.818, 23.45], [8.935, 5.674, 20.088], [5.404, 5.212, 25.467], [1.863, 5.643, 19.984], [10.644, 8.07, 23.462], [8.9, 8.027, 25.423], [10.649, 4.498, 19.86], [7.152, 2.816, 23.449], [7.274, 6.84, 19.885], [8.903, 1.406, 23.934], [7.058, 2.994, 21.371], [5.405, 6.655, 23.945], [7.155, 4.065, 25.036], [8.967, 9.457, 21.597], [5.418, 9.45, 21.542], [2.009, 4.204, 21.504], [8.9, 0.39, 20.203], [3.653, 9.321, 25.04], [7.155, 5.541, 23.653], [1.904, 10.468, 25.462], [10.67, 3.057, 21.309], [5.402, 10.468, 25.463], [1.9, 8.027, 25.415], [8.905, 5.214, 25.469], [7.106, 8.219, 21.339], [3.723, 3.14, 21.315], [7.153, 9.321, 25.043], [8.918, 4.757, 15.718], [1.903, 6.656, 23.945], [7.154, 0.288, 23.649], [3.651, 8.066, 23.46], [8.353, 8.155, 14.823], [1.586, 6.18, 17.895], [7.436, 6.858, 17.079], [7.223, 9.688, 19.813], [5.144, 0.42, 18.065], [11.123, 9.327, 14.329], [3.997, 2.829, 16.538], [2.316, 8.775, 17.777], [9.662, 9.462, 15.16], [3.616, 5.392, 16.427], [8.052, 4.559, 18.552], [2.322, 0.885, 18.037], [3.996, 9.634, 17.476], [9.976, 9.623, 16.944], [5.378, 1.673, 21.789], [8.202, 2.309, 13.498], [2.855, 2.626, 17.991], [10.651, 1.62, 19.904], [7.776, 4.109, 16.79], [1.233, 4.878, 15.157], [7.95, 2.428, 16.65], [6.851, 8.104, 16.042], [3.177, 4.082, 19.223], [2.802, 7.253, 14.813], [5.378, 5.862, 18.928], [5.502, 7.67, 14.789], [8.976, 0.436, 14.511], [1.392, 3.25, 17.489], [1.82, 6.192, 16.007]]}, "run_times": ["melt and quench of 2 cells with the learned potential PET-MAD, 64 runs (172 atoms): 2,298 to 9,386 s each on 4 vCPUs (AMD EPYC, Intel Xeon).", "r²SCAN relaxation, 128 runs (172 atoms): 112 to 1,208 s each on 16 vCPUs (AMD EPYC, Intel Xeon).", "HSE06 single point, 4 runs (172 atoms): 526 to 946 s each on 16 vCPUs (AMD EPYC, Intel Xeon)."]}